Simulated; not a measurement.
{"formula": "LiScPtAl", "space_group": "F-43m", "property": "Bader charges", "method": {"name": "r²SCAN, with Bader's analysis of the density", "program": "our DFT code", "known_error": "In our tests on over 100 crystals, our DFT code's and VASP's mean charges of an element differed by 0.01 e in the median, and by about 0.3 e at most, in perchlorates, where our DFT code's match a calculation with all the electrons."}, "notes": ["A Bader charge is not an oxidation state: in a salt it's usually smaller, and in an alloy it also counts how the atoms share the space.", "Our own script averages the atoms' charges, and gives any maximum of the density on a bond between two like atoms of a non-metal or metalloid to those atoms.", "Electrons between the atoms, as in an electride, count as an atom's unless the density has a maximum there.", "The values leave out spin–orbit coupling."], "values": {"mean_charges_e": {"Li": 0.83, "Sc": 1.56, "Pt": -3.44, "Al": 1.04}, "mean_basin_volumes_Å3": {"Li": 3.4, "Sc": 11.0, "Pt": 36.2, "Al": 12.5}}, "structure": {"cell": {"a": 6.318}, "sites": [["Li", "4a", 0, 0, 0], ["Sc", "4c", 0.25, 0.25, 0.25], ["Pt", "4b", 0.5, 0.5, 0.5], ["Al", "4d", 0.75, 0.75, 0.75]], "relaxed_in": "r²SCAN", "starting_structure": "a calculated one from the Open Quantum Materials Database"}, "ground_state": {"method": "r²SCAN", "program": "our DFT code", "energy_above_hull_meV_per_atom": 0, "magnetic_order": "none"}, "run_times": {"this_property": ["Our DFT code, r²SCAN single point with Bader charges (4 atoms, 15×15×15 k-mesh): 10 s on 4 vCPUs (Intel Xeon)."]}}